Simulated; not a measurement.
{"fragment": "(CH3)2NNH2", "formula": "C2H8N2", "covered_by": "Cl*, 8 in the cell, or 7.8 a nm²", "face": "Ir(111)", "about": "Part of a network of reactions for the thermal atomic layer deposition of Ir on itself. The slab was cut from the crystal at rev-vdW-DF2's lattice (a = 3.859 Å), and is 11.1 Å thick, with its lowest 67% of atoms held. In rev-vdW-DF2's tests of this slab with Cl, CO and an adatom, a finer k-mesh than the energies' moved an energy of adsorption by up to 0.02 eV (1.0%), a wider cell (where the site was the same) by 0.05 eV (2.3%), and more held layers by 0.06 eV (2.9%), where the percentages are of those energies' mean size.", "method": "Plane-wave PAW DFT in our DFT code. rev-vdW-DF2 made the structures and vibrations, from starts that learned potentials proposed, and r²SCAN+rVV10, optB88-vdW and RPBE are single points on those structures. optB88-vdW is close kin to rev-vdW-DF2, so their agreement shows little. RPBE has no dispersion, so it binds large fragments too weakly, to the slab and to each other. A star marks what is adsorbed. Energies are electronic, with no zero-point energy unless they say so. PET-MAD ran with D3 dispersion. The slab is Ir96, with its lowest 64 atoms held, in a cell of 1.03 nm² by 30 Å, with a dipole correction. Its k-mesh is 2×2 shifted for structures and 3×3 shifted for energies, which are extrapolated from a Gaussian smearing of 0.2 eV. Each energy had a search for lower electronic states. rev-vdW-DF2's also tested for a magnet, and the other methods have spin only where it found one. In a bond or a structure the slab's atoms are marked (s) and the layer's (l), and z is from the slab's highest atom under the layer alone. Atoms count as bonded within 1.22 times the sum of their covalent radii plus 0.1 Å, and hollows of different stacking aren't told apart. Wavenumbers are with the slab held still, so by the reduced mass the stretch of a bond to one of its atoms is too low, by up to about half where that atom is much the lighter. The layer is held still too, so the stretch of a heavy atom's bond to one of its light atoms can be several times too low. The layer's copies are spectators, and whatever the equation names is added to them. Every structure has that same count, which stay whole on the slab but are arranged anew, and its energy is taken against the layer alone, as its own search arranged it, which needn't be the lowest way. What is added can squeeze the spectators into the rest of a small cell, which can cost more than on a wide face at this coverage. Only a metal atom that is added, bare or in a complex, may bond to spectators, and not if one of its ligands is their like. Any other bond to one counts as another species, and so as another step. Whether such a layer would form, or last at a process's temperature, isn't tested here.", "the_layer_alone_in_rev-vdW-DF2": {"copies_by_their_bonds": {"Cl to 1 Ir": 4, "Cl to 3 Ir": 4}}, "known_errors": ["Against 9 binding energies of H, O and small molecules on Ru, Rh and Ir, derived from measurements, the mean absolute error was 0.33 eV (29% of the mean size) in rev-vdW-DF2, 0.49 (43%) in r²SCAN+rVV10, 0.33 (29%) in optB88-vdW and 0.29 (25%) in RPBE. In rev-vdW-DF2, all of them were too strong. RPBE's error is mostly that of NH₃ and two alkanes, which it binds too weakly or not at all. In rev-vdW-DF2, 7 differences between them of over 0.2 eV (0.61 on average) were 25% off, and 100% had the right sign. So rev-vdW-DF2 missed our pass mark (0.2 eV and 25%, with differences under 50% off and 85% right in sign). Trends between faces are barely tested. No measured case had a halogen, a precursor or a large ligand, or was on Mo or a compound.", "That check is of clean faces. Among spectators only two values were checked, water's binding among O on Ru and CO's barrier to burning among O on Rh (with 0.44 of a layer, against the measured 0.5), and the mean absolute error was 0.18 eV (20% of the mean size) in rev-vdW-DF2, 0.33 (37%) in r²SCAN+rVV10, 0.18 (21%) in optB88-vdW and 0.27 (30%) in RPBE. These are too few for a pass.", "A lower arrangement may exist. A fragment that is no step's reactant has seldom had such a start.", "Of 161 random states and tops on covered faces, a search twice as long from another seed found one lower by over 0.1 eV for 29 (18%), by 1.12 eV at most, and only a higher one for 25. It found one for 1 of the 2 that had none.", "In 14 random cases with no spin in the narrower cells, VASP's r²SCAN+rVV10 gave the saddles' heights over their two ends within 0.008 eV of this program's on average (1.0% of their mean size), and 0.04 eV at worst."], "search": "The learned potential PET-MAD relaxed 72 starts, and then 32 changes to the lowest. Another learned potential relaxed the lowest again. DFT relaxed 5 of the proposed structures.", "reaction": "(CH3)2NNH2(g) → (CH3)2NNH2*", "its_energy_eV": {"covered": {"rev-vdW-DF2": -1.36, "r²SCAN+rVV10": -1.6, "optB88-vdW": -1.42, "RPBE": 0.64, "range": "2.24 eV, 178% of their mean size (0.24 eV without RPBE)", "signs": "differ, but only by RPBE's"}, "clean": {"rev-vdW-DF2": -1.85, "r²SCAN+rVV10": -2.19, "optB88-vdW": -1.83, "RPBE": -0.47}}, "rise_from_the_clean_face_eV": {"rev-vdW-DF2": 0.49, "r²SCAN+rVV10": 0.59, "optB88-vdW": 0.4, "RPBE": 1.11, "range": "0.71 eV, 110% of their mean size (0.19 eV without RPBE)", "signs": "agree"}, "in_rev-vdW-DF2": {"bonded": "N to 1 Ir (×2)", "bonded_on_the_clean_face": "N to 1 Ir (×2)", "bonds_to_the_slab_Å": {"N5–Ir(s)": [2.27], "N10–Ir(s)": [2.1]}, "own_bonds_Å": {"C1–N5": 1.49, "N5–C6": 1.49, "N5–N10": 1.48}, "bader_charge_e": 0.4, "bader_charges_e": {"C1": 0.26, "N5": -0.63, "C6": 0.25, "N10": -0.7}, "work_function_eV": {"the_layer_alone": 6.01, "with_it": 5.17}, "wavenumbers_cm-1": "138 179 222 242 255 268 319 415 457 466 602 735 759 892 955 1070 1088 1146 1171 1215 1289 1368 1392 1401 1420 1431 1448 1500 2892 2918 2932 2995 3048 3067 3086 3213", "to_the_nearest_spectators_Å": ["H12–Cl(l) 1.99", "H11–Cl(l) 2.18", "H8–Cl(l) 2.36"], "structure_Å": "C1 0.00 0.00 2.91; H2 -0.55 -0.76 2.34; H3 -0.61 0.90 3.00; H4 0.25 -0.40 3.91; N5 1.25 0.37 2.20; C6 2.04 1.27 3.09; H7 2.29 0.73 4.01; H8 1.40 2.14 3.32; H9 2.94 1.62 2.58; N10 2.03 -0.88 1.99; H11 2.96 -0.78 2.44; H12 1.52 -1.70 2.41; Ir(s) 0.95 1.02 0.05; Ir(s) 2.27 -1.28 -0.05; Cl(l) 0.55 -3.43 2.32; Cl(l) 4.91 0.03 1.92; Cl(l) -0.35 3.36 2.33"}, "run_times": ["a search for a fragment's layers with the learned potential PET-MAD (112 atoms): 2,053 s on 16 vCPUs (AMD EPYC).", "anneals by molecular dynamics, and relaxations with a learned potential, and not DFT (104 atoms): 101 s on one shared H100.", "relaxations with a learned potential, and not DFT, 2 runs (104 to 116 atoms): 1 to 2 s each on one shared H100.", "rev-vdW-DF2 relaxation of a slab in our DFT code, 10 runs (104 to 116 atoms): 65 to 468 s each on 16 vCPUs (AMD EPYC, Intel Xeon).", "rev-vdW-DF2 single point on a slab in our DFT code, with a search for lower electronic states, 5 runs (104 to 116 atoms): 75 to 780 s each on 16 vCPUs (AMD EPYC, Intel Xeon).", "a search for a fragment's poses with the learned potential PET-MAD (108 atoms): 702 s on 16 vCPUs (AMD EPYC).", "a search for a fragment's poses among spectators with the learned potential PET-MAD (116 atoms): 428 s on 16 vCPUs (Intel Xeon).", "r²SCAN+rVV10 single point on a slab in our DFT code, with a search for lower electronic states, 2 runs (104 to 116 atoms): 326 to 359 s each on 16 vCPUs (AMD EPYC).", "optB88-vdW single point on a slab in our DFT code, with a search for lower electronic states, 2 runs (104 to 116 atoms): 101 to 202 s each on 16 vCPUs (AMD EPYC, Intel Xeon).", "RPBE single point on a slab in our DFT code, with a search for lower electronic states, 2 runs (104 to 116 atoms): 64 to 211 s each on 16 vCPUs (AMD EPYC, Intel Xeon).", "rev-vdW-DF2 force constants of an adsorbate by finite differences in our DFT code, 2 runs (116 atoms): 946 to 1,143 s each on 16 vCPUs (AMD EPYC)."]}